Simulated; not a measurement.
{"formula": "Sr6CaZr(BO3)6", "space_group": "R-3", "property": "Seebeck coefficient against doping and temperature", "of": {"carriers": "electrons"}, "method": {"name": "Boltzmann equation at a constant relaxation time, on r²SCAN's bands with spin–orbit coupling", "program": "The DFT code and BoltzTraP2 26.3.1", "known_error": "In our only tests with gaps over 1 eV in r²SCAN, on three oxides and TiCoSb, whose gaps reach 2.2 eV, it fell short of all 14 measured coefficients, typically by a third."}, "notes": ["BoltzTraP2 interpolated the bands from 45 k-points that symmetry leaves distinct, and misses further points near the edges by about 2 meV.", "Each mass is that of one parabolic band with as many electrons and the same conductivity or Seebeck coefficient.", "The values without an axis are for grains of all orientations side by side.", "While one sign of carrier conducts, the coefficient depends on how the relaxation time changes with energy, and not on its length. The second set of values has scattering in proportion to the density of states, which in doped crystals missed measurements by more, nearly always falling short, and sometimes had the wrong sign.", "The highest power factor is sought among the dopings of 10¹⁷ to 10²¹ per cm³ that give the coefficient the carriers' own sign, and leave the Fermi level within 0.5 eV of the gap.", "Doping only moves the Fermi level in the static crystal's bands, which is crude at 10²¹ per cm³. Phonon drag and polarons are left out, and whether the crystal can be so doped or so heated isn't calculated.", "The remaining notes are on the crystal's structure and ground state.", "The gap in r²SCAN is typically 20 to 30% too narrow, by our tests."], "caution": "Some of these results are doubtful; see the notes after them.", "structure": {"cell": {"a": 12.298, "c": 9.349}, "sites": [["Sr", "18f", 0.0365, 0.4664, 0.3133], ["Ca", "3a", 0, 0, 0], ["Zr", "3b", 0, 0, 0.5], ["B", "18f", 0.0598, 0.1968, 0.2371], ["O", "18f", 0.006, 0.264, 0.1906], ["O", "18f", 0.0353, 0.8673, 0.1531], ["O", "18f", 0.0449, 0.1601, 0.3819]], "relaxed_in": "r²SCAN", "starting_structure": "a calculated one from the Materials Cloud three-dimensional crystals database, as copied in the data set Massive Atomic Diversity"}, "values": {"net_doping_per_cm3": [1e+18, 1e+19, 1e+20, 1e+21], "seebeck_coefficient_microvolt_per_K": {"300 K": [-690, -492, -296, -117], "600 K": [-768, -570, -371, -173], "900 K": [-793, -594, -396, -194]}, "seebeck_coefficient_with_scattering_by_density_of_states_microvolt_per_K": {"300 K": [-609, -411, -216, -36], "600 K": [-717, -518, -320, -124], "900 K": [-758, -560, -362, -162]}, "seebeck_coefficient_by_axis_microvolt_per_K": {"a": {"300 K": [-688, -490, -295, -114], "600 K": [-766, -567, -369, -170], "900 K": [-791, -592, -393, -192]}, "c": {"300 K": [-694, -496, -301, -125], "600 K": [-775, -577, -378, -181], "900 K": [-799, -600, -401, -200]}}, "conductivity_over_relaxation_time_1e18_per_ohm_m_s": {"300 K": [0.0019, 0.019, 0.18, 1.2], "600 K": [0.0007, 0.0069, 0.068, 0.57], "900 K": [0.00041, 0.0041, 0.041, 0.36]}, "conductivity_over_relaxation_time_by_axis_1e18_per_ohm_m_s": {"a": {"300 K": [0.0022, 0.021, 0.2, 1.3], "600 K": [0.00076, 0.0075, 0.074, 0.61], "900 K": [0.00044, 0.0044, 0.043, 0.38]}, "c": {"300 K": [0.0015, 0.015, 0.14, 0.97], "600 K": [0.00057, 0.0057, 0.056, 0.48], "900 K": [0.00035, 0.0035, 0.035, 0.31]}}, "fermi_level_above_the_conduction_band_bottom_eV": {"300 K": [-0.16, -0.1, -0.04, 0.03], "600 K": [-0.39, -0.27, -0.15, -0.03], "900 K": [-0.63, -0.45, -0.27, -0.09]}, "conductivity_mass_in_electron_masses": {"300 K": [14, 15, 15, 23], "600 K": [41, 41, 41, 50], "900 K": [69, 69, 70, 79]}, "seebeck_mass_in_electron_masses": {"300 K": [4.6, 4.6, 4.6, 4.4], "600 K": [4.2, 4.2, 4.2, 3.8], "900 K": [3.4, 3.4, 3.4, 3.0]}, "highest_power_factor_over_relaxation_time_1e10_W_per_m_K2_s": {"300 K": 2.1, "600 K": 1.8, "900 K": 1.4}, "doping_at_that_power_factor_per_cm3": {"300 K": 4e+20, "600 K": 7e+20, "900 K": 9e+20}, "seebeck_coefficient_at_that_power_factor_microvolt_per_K": {"300 K": -191, "600 K": -200, "900 K": -204}, "gap_of_these_bands_eV": 4.85}, "ground_state": {"method": "r²SCAN", "program": "dft", "energy_above_hull_meV_per_atom": 0, "magnetic_order": "none"}, "notes_on_the_results": {"notes": ["The electrons are so heavy that they may hop rather than move in bands, which the calculation assumes.", "The bands have a gap of 4.85 eV, against a gap of 4.86 eV without spin–orbit coupling.", "Within 0.3 eV of their bottom, the conduction bands have minima at Γ (one valley), at Γ (one valley, 0.06 eV higher) and at Γ (one valley, 0.12 eV higher)."]}, "run_times": {"this_property": ["r²SCAN+SOC single point with band energies, 2 runs (32 atoms, 3×3×3 k-mesh): 23 s (bands at 19 k-points) and 53 s (bands at 62 k-points) on 16 vCPUs (AMD EPYC).", "BoltzTraP2, band interpolation and Boltzmann transport (32 atoms, 21 bands, 45 irreducible k-points): 6 s on 4 vCPUs (AMD EPYC).", "BoltzTraP2, band interpolation and search for valleys (32 atoms, 21 bands, 45 irreducible k-points): 3 s on 4 vCPUs (AMD EPYC).", "Together these used 21 vCPU-minutes."]}}